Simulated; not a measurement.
{"formula": "Y5Ru2Rh", "space_group": "I4/mcm", "property": "Bader charges", "method": {"name": "r²SCAN, with Bader's analysis of the density", "program": "our DFT code", "known_error": "In our tests on over 100 crystals, our DFT code's and VASP's mean charges of an element differed by 0.01 e in the median, and by about 0.3 e at most, in perchlorates, where our DFT code's match a calculation with all the electrons."}, "notes": ["A Bader charge is not an oxidation state: in a salt it's usually smaller, and in an alloy it also counts how the atoms share the space.", "Our own script averages the atoms' charges, and gives any maximum of the density on a bond between two like atoms of a non-metal or metalloid to those atoms.", "Electrons between the atoms, as in an electride, count as an atom's unless the density has a maximum there."], "values": {"mean_charges_e": {"Y": 1.39, "Ru": -2.11, "Rh": -2.74}, "mean_basin_volumes_Å3": {"Y": 18.2, "Ru": 29.5, "Rh": 39.9}}, "structure": {"cell": {"a": 7.282, "c": 14.311}, "sites": [["Y", "4c", 0, 0, 0], ["Y", "16l", 0.1775, 0.6775, 0.1425], ["Ru", "8h", 0.3799, 0.8799, 0], ["Rh", "4a", 0, 0, 0.25]], "relaxed_in": "r²SCAN", "starting_structure": "a calculated one from the Alexandria database"}, "ground_state": {"method": "r²SCAN", "program": "our DFT code", "energy_above_hull_meV_per_atom": 42, "magnetic_order": "none"}, "run_times": {"this_property": ["Our DFT code, r²SCAN single point with Bader charges (16 atoms, 245 k-points): 35 s on 4 vCPUs (AMD EPYC)."]}}